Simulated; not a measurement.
{"formula": "Mg14ZnCoO16", "space_group": "P4/mmm", "property": "lattice thermal conductivity", "of": {"temperature_K": 600}, "method": {"name": "the phonons' Boltzmann equation with three-phonon, four-phonon and isotope scattering but none by spins, and wave-like tunnelling between branches, on forces from r²SCAN+U", "program": "The DFT code, phono3py 4.13 and FourPhonon 1.3, with our own scripts for the force constants", "known_error": "In our test of r²SCAN near 300 K on 44 crystals that are bonded in three dimensions, it lay typically 13% above single crystals' measured values and 50% above polycrystals', and one in ten was off by a factor of 2. None of those was a metal or a magnet, or held hydrogen."}, "notes": ["Mg and Zn are ordered here on sites with like surroundings, over which a real sample may mix them at random. The conductivity is the ordered model's. Scattering by disorder is left out, so the disordered alloy's may be several times lower, above all where it mixes unlike masses.", "The conductivity is a mean over directions, for the perfect lattice as it is at 0 K, whether or not that survives to this temperature.", "The force constants were fitted to the forces in 22 randomly displaced supercells, with Born charges found by perturbation theory with PBEsol+U, on the crystal as relaxed in that, with a U of 3.32 eV on Co.", "The strongest bonds set the cubic forces' share, which says little of a loosely held atom.", "The carriers' medians are weighted by the heat that each mode carries, and that of the free path needn't be the product of the other two. These medians follow whichever modes still carry the heat, so more scattering can raise them.", "Branches are counted from the lowest at each wavevector.", "The phonons' mesh has 225 wavevectors, and a listed mode's share of the heat is that of all its equivalent wavevectors together. The modes nearest Γ also stand for the longer waves that the mesh misses, so their shares, and those of the lowest frequencies, depend on the mesh.", "Tunnelling between branches is in the conductivity, and is left out of the shares of the heat and of the medians.", "This cell is nearly made up of copies of a smaller one, whose branches it folds together, so tunnelling's share isn't settled. In our test, on structures that a learned potential relaxed and with its forces, practically pure MgO, Si and AlN in cells of 16 to 64 atoms got 11 to 25% less conductivity than in their own cells, and up to 22% of it counted as tunnelling, against under 1%.", "An element's sites are numbered in the order in which the structure lists them.", "The heat capacity and the diffusivity too are the vibrations' alone.", "Wavevectors q are in the reciprocal axes of the conventional cell.", "The remaining notes are on the crystal's structure and ground state.", "In our tests on oxides, the gap in r²SCAN with a U missed measured ones by 0.5 eV on average, and was about as often too wide as too narrow.", "r²SCAN+U can choose the wrong magnetic order, or give one to a crystal that really has none."], "structure": {"cell": {"a": 8.426, "c": 4.213}, "sites": [["Mg", "2e", 0, 0.5, 0.5], ["Mg", "4k", 0.25, 0.25, 0.5], ["Mg", "4l", 0.25, 0, 0], ["Mg", "4n", 0.25, 0.5, 0], ["Zn", "1b", 0, 0, 0.5], ["Co", "1d", 0.5, 0.5, 0.5], ["O", "1a", 0, 0, 0], ["O", "1c", 0.5, 0.5, 0], ["O", "2f", 0, 0.5, 0], ["O", "4j", 0.25, 0.25, 0], ["O", "4m", 0.2528, 0, 0.5], ["O", "4o", 0.2472, 0.5, 0.5]], "relaxed_in": "r²SCAN+U (U = 2.3 eV on Co)", "starting_structure": "a calculated one from the Materials Project"}, "values": {"conductivity_W_per_m_K": 13, "conductivity_by_axis_W_per_m_K": {"a": 13, "b": 13, "c": 13}, "isotopically_pure_conductivity_W_per_m_K": 13, "conductivity_in_100_nm_grains_W_per_m_K": 7.6, "conductivity_by_axis_within_one_100_nm_grain_W_per_m_K": {"a": 7.4, "b": 7.4, "c": 8.0}, "frequency_below_which_heat_is_carried_in_100_nm_grains_cm-1": {"50%": 169, "90%": 441}, "percent_of_heat_by_the_lowest_three_branches_in_100_nm_grains": 46, "lattice_thermal_diffusivity_mm2_per_s": 3.1, "isochoric_heat_capacity_MJ_per_m3_K": 4.1, "heat_carriers": {"median_free_path_nm": 65, "median_speed_km_per_s": 5.8, "median_lifetime_ps": 12, "percent_of_heat_capacity_that_carries_half_the_heat": 0.2}, "frequency_below_which_heat_is_carried_cm-1": {"50%": 75, "90%": 365}, "percent_of_heat_by_frequency_cm-1": {"0 to 50": 23, "50 to 100": 32, "100 to 150": 17, "150 to 200": 3, "200 to 250": 4, "250 to 300": 5, "300 to 350": 6, "350 to 400": 3, "400 to 450": 3, "over 450": 5}, "percent_of_heat_by_branch": {"1": 22, "2": 40, "3": 9, "4": 1, "5": 1, "6": 0, "7 to 96": 26}, "modes_that_carry_the_most_heat": [{"branch": 2, "at": "q = (1/5, 0, 0)", "equivalent_wavevectors": 4, "frequency_cm-1": 47, "speed_km_per_s": 5.9, "lifetime_ps": 83, "percent_of_heat": 11.3}, {"branch": 1, "at": "q = (1/5, 0, 0)", "equivalent_wavevectors": 4, "frequency_cm-1": 47, "speed_km_per_s": 5.8, "lifetime_ps": 84, "percent_of_heat": 11.2}, {"branch": 2, "at": "q = (1/5, 0, 1/9)", "equivalent_wavevectors": 8, "frequency_cm-1": 71, "speed_km_per_s": 5.8, "lifetime_ps": 34, "percent_of_heat": 8.6}, {"branch": 2, "at": "q = (0, 0, 1/9)", "equivalent_wavevectors": 2, "frequency_cm-1": 53, "speed_km_per_s": 5.8, "lifetime_ps": 69, "percent_of_heat": 5.4}, {"branch": 1, "at": "q = (0, 0, 1/9)", "equivalent_wavevectors": 2, "frequency_cm-1": 53, "speed_km_per_s": 5.8, "lifetime_ps": 69, "percent_of_heat": 5.4}, {"branch": 2, "at": "q = (1/5, 1/5, 0)", "equivalent_wavevectors": 4, "frequency_cm-1": 66, "speed_km_per_s": 5.8, "lifetime_ps": 41, "percent_of_heat": 4.8}, {"branch": 3, "at": "q = (1/5, 0, 1/9)", "equivalent_wavevectors": 8, "frequency_cm-1": 108, "speed_km_per_s": 8.5, "lifetime_ps": 4.3, "percent_of_heat": 2.3}, {"branch": 2, "at": "q = (2/5, 1/5, 0)", "equivalent_wavevectors": 8, "frequency_cm-1": 102, "speed_km_per_s": 5.3, "lifetime_ps": 12, "percent_of_heat": 1.9}], "heat_capacity_weighted_anharmonic_linewidth_percent_of_frequency": 2.4, "cubic_forces_at_classical_thermal_displacements_percent_of_harmonic": 19, "four_phonon_percent_of_heat_carrying_phonons_scattering": 12, "tunnelling_percent_of_conductivity": null}, "ground_state": {"method": "r²SCAN+U", "program": "dft", "energy_above_hull_meV_per_atom": 6, "magnetic_order": "antiferromagnetic"}, "notes_on_the_results": {"notes": ["The forces are those of the antiferromagnetic state that was calculated, at 0 K. Its spins or orbitals then have less symmetry than the crystal, so the fit averages the force constants over their domains, and misses the harmonic forces by 1.4%. Heat that the spins carry is left out, and so is their scattering of phonons. That scattering would lower the lattice's part, above all where the spins are disordered. In our test at 300 K, MnF₂, MnO and MnTe, and NiO and Fe₂O₃ with a U, came out at 0.7 to 1.4 times their measured conductivities, but Cr₂O₃ at 3.4 times.", "The conductivity would be 15% higher without four-phonon scattering, and unchanged in the relaxation-time approximation.", "Our own correction for the longest sound waves, which phono3py's mesh samples poorly, gives 18% of the conductivity.", "The grains' walls are taken to scatter every phonon. The conductivity in grains includes 1.8 W/(m K) of tunnelling, which was calculated again with the walls' scattering added to the modes' widths. The values by axis within one grain include tunnelling.", "Tunnelling isn't calculated again for the mean values without four-phonon scattering and with one isotope of each element, but is held at 1.8 W/(m K).", "By the fitted force constants, the lowest optical mode at Γ is 155 cm⁻¹, moving the atoms mostly along c, with 61% of its kinetic energy on Zn and 21% on Co; and the lowest mode of the waves that double the cell, at X, is 110 cm⁻¹, moving the atoms mostly perpendicular to c, with 40% of its kinetic energy on Mg (17% on Mg3 and 12% on Mg2), 34% on Zn and 27% on O (11% on O5). A mode can be low because its atoms are heavy, so these shares needn't show which atom is held most loosely.", "A separate calculation of its harmonic spectrum, by frozen waves, found no imaginary mode at its own wavevectors."]}, "run_times": {"this_property": ["Drawing of randomly displaced supercells: 6 s on 4 vCPUs (Intel Xeon).", "r²SCAN+U single point, 26 runs (spin-polarised): from 41 s (256 atoms, 1 k-point) to 14 min (320 atoms, 2 k-points) on 16 vCPUs, summing to 89 min.", "PBEsol+U single point, 2 runs (64 atoms, 3×3×3 k-mesh, spin-polarised): 12 to 32 s each on 16 vCPUs.", "PBEsol+U search for the lowest filling of the orbitals (64 atoms, 8 k-points, spin-polarised, light settings): 2.1 min on 16 vCPUs (AMD EPYC).", "PBEsol+U relaxation, 2 runs (64 atoms, spin-polarised): 40 s (72 k-points, 2 steps) and 57 s (3×3×3 k-mesh, 6 steps) on 16 vCPUs (AMD EPYC).", "PBEsol+U single point with band energies, 2 runs (64 atoms, 72 k-points, spin-polarised): 2.0 min (bands at 107 k-points) and 2.5 min (bands at 67 k-points) on 16 vCPUs (Intel Xeon).", "PBEsol+U DFPT permittivity and Born charges with their ground state (64 atoms, 36 k-points, further k-points of its own for the field's response, spin-polarised): 12 min on 16 vCPUs (AMD EPYC).", "phono3py and FourPhonon, phonon Boltzmann transport with three-phonon scattering and randomly sampled four-phonon processes, after a fit of force constants to given forces (32 atoms, 225 three-phonon q-points): 7.2 min on 16 vCPUs (Intel Xeon).", "Together these used 31 vCPU-hours."]}}